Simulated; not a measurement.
{"formula": "Fe8Si2B3", "space_group": "Pmmn", "property": "Bader charges", "method": {"name": "r²SCAN, with Bader's analysis of the density", "program": "our DFT code", "known_error": "In our tests on over 100 crystals, our DFT code's and VASP's mean charges of an element differed by 0.01 e in the median, and by about 0.3 e at most, in perchlorates, where our DFT code's match a calculation with all the electrons."}, "notes": ["Sites are numbered by element in the order of the structure's list, and are given only where an element's atoms differ by 0.05 e or more.", "A Bader charge is not an oxidation state: in a salt it's usually smaller, and in an alloy it also counts how the atoms share the space.", "Our own script averages the atoms' charges, and gives any maximum of the density on a bond between two like atoms of a non-metal or metalloid to those atoms.", "Electrons between the atoms, as in an electride, count as an atom's unless the density has a maximum there.", "The remaining notes are on the crystal's structure and ground state.", "r²SCAN puts the magnetic metals Cr, Fe and Co too low in energy beside many of their compounds, so one that has been made can seem unstable, most of all where that element is among its competing phases.", "r²SCAN can give a metal moments that are too large, or that the real one lacks, and can choose the wrong order."], "values": {"mean_charges_e": {"Fe": 0.29, "Si": -0.25, "B": -0.62}, "charges_of_unlike_sites_e": {"Fe1": 0.3, "Fe2": 0.19, "Fe3": 0.34, "Fe4": 0.37, "Fe5": 0.23, "B1": -0.74, "B2": -0.56}, "mean_basin_volumes_Å3": {"Fe": 10.0, "Si": 13.0, "B": 7.6}}, "structure": {"origin_choice": 2, "cell": {"a": 2.91, "b": 14.718, "c": 6.023}, "sites": [["Fe", "2a", 0.25, 0.25, 0.0655], ["Fe", "2b", 0.25, 0.75, 0.2933], ["Fe", "4e", 0.25, 0.0301, 0.1955], ["Fe", "4e", 0.25, 0.1104, 0.6411], ["Fe", "4e", 0.25, 0.6628, 0.6654], ["Si", "4e", 0.25, 0.6216, 0.0413], ["B", "2a", 0.25, 0.25, 0.4611], ["B", "4e", 0.25, 0.5303, 0.5381]], "relaxed_in": "r²SCAN", "starting_structure": "a guess, made by putting other elements into a known structure and scaling its cell"}, "ground_state": {"method": "r²SCAN", "program": "our DFT code", "energy_above_hull_meV_per_atom": 20, "magnetic_order": "ferromagnetic"}, "run_times": {"this_property": ["Our DFT code, r²SCAN single point with Bader charges (26 atoms, 378 k-points, spin-polarised): 97 s on 16 vCPUs (AMD EPYC)."]}}